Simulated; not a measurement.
{"formula": "TaPdB", "space_group": "Cmcm", "property": "relaxed structure and formation energy", "method": {"name": "r²SCAN", "program": "dft", "known_error": "On alloys and other crystals with few anions or none in our tests, it missed measured formation enthalpies by 0.05 eV per atom and volumes by 1.5% on average. Its competing phases and elements may have used one too. Put on one zero, their energies agreed within 0.13 meV per atom in nine of ten, but about one magnetic run in fifty ended in another state."}, "notes": ["A learned potential took the relaxation's first steps, and DFT finished it. No distortion of lower symmetry was looked for, except any that an order of spins or orbitals brings, so the crystal may be unstable against one.", "The values with spin–orbit coupling rest on a further run, with no atom moved. All the others leave it out.", "The hull is built from a list of measured and predicted phases of these elements, in the same method. Most of those were relaxed by a learned potential and then loosely by DFT, which in a few left the potential's cell as it was.", "In our tests the cohesive energies of 22 transition metals missed by 0.4 eV per atom on average, and a compound carries its elements' errors in proportion.", "The states at the Fermi level are averaged over about 0.1 eV.", "Our list of phases has no other structure of this formula, so none was compared."], "structure": {"cell": {"a": 3.376, "b": 14.175, "c": 3.1}, "sites": [["Ta", "4c", 0, 0.0901, 0.25], ["Pd", "4c", 0, 0.3031, 0.25], ["B", "4c", 0, 0.4687, 0.25]], "relaxed_in": "r²SCAN", "before_relaxation": {"source": "a calculated one from the Open Quantum Materials Database", "space_group": "Cmcm", "cell": {"a": 3.41, "b": 14.269, "c": 3.104}, "sites": [["Ta", "4c", 0, 0.0897, 0.25], ["Pd", "4c", 0, 0.3037, 0.25], ["B", "4c", 0, 0.4691, 0.25]]}}, "values": {"formation_energy_eV_per_atom": -0.67, "energy_above_hull_meV_per_atom": 0, "cohesive_energy_eV_per_atom": 6.75, "band_gap_eV": 0.0, "states_at_fermi_level_per_eV_per_atom": 0.34, "unenhanced_sommerfeld_coefficient_mJ_per_K2_per_mol_of_atoms": 0.81, "density_g_per_cm3": 13.35, "volume_Å3_per_atom": 12.36, "magnetic_order": "none", "formation_energy_with_spin_orbit_eV_per_atom": -0.669, "band_gap_with_spin_orbit_eV": 0.0, "states_at_fermi_level_with_spin_orbit_per_eV_per_atom": 0.35, "dimensions_of_bonding": 3, "is_polar": false, "nearest_neighbours_Å": {"B–B": 1.79, "Pd–B": 2.35, "Ta–B": 2.41}, "neighbours": {"Ta": "6 B (2 at 2.41 and 4 at 2.44 Å), 5 Pd (4 at 2.75 and 1 at 3.02 Å) and 6 Ta (2 at 2.99, 2 at 3.10 and 2 at 3.38 Å)", "Pd": "1 B at 2.35 Å, 4 Pd at 2.74 Å and 5 Ta (4 at 2.75 and 1 at 3.02 Å)", "B": "2 B at 1.79 Å (120° apart), 1 Pd at 2.35 Å and 6 Ta (2 at 2.41 and 4 at 2.44 Å)"}, "lowest_mixture_of_other_formulas": [{"formula": "TaPd5", "space_group": "Cmmm", "share_of_atoms": 0.4, "formation_energy_eV_per_atom": -0.4, "structure_is_from": "Alexandria"}, {"formula": "Ta5B6", "space_group": "Cmmm", "share_of_atoms": 0.367, "formation_energy_eV_per_atom": -0.849, "structure_is_from": "the Materials Project"}, {"formula": "Ta3B4", "space_group": "Immm", "share_of_atoms": 0.233, "formation_energy_eV_per_atom": -0.827, "structure_is_from": "the Materials Project"}], "energy_above_that_mixture_meV_per_atom": -6}, "notes_on_the_results": {"notes": ["The formation energy is relative to bcc Ta, fcc Pd (ferromagnetic in r²SCAN, unlike the real metal; the moments lower that metal by about 10 meV per Pd atom) and α-rhombohedral B.", "The relaxed crystal is itself among the listed phases, one built by analogy with a form of TaNiB.", "No lower state came from starting with parallel spins."]}, "run_times": {"relaxation_and_ground_state": ["The learned potential PET-MAD, first guess at the structure, which DFT may not use (6 atoms): 11 s on 4 vCPUs (Intel Xeon).", "r²SCAN single point, 5 runs (6 atoms): from 7 s (128 k-points, spin-polarised) to 14 s (432 k-points, spin-polarised, light settings) on 4 vCPUs (AMD EPYC), summing to 52 s.", "r²SCAN relaxation (6 atoms, 512 k-points, 6 steps): 17 s on 4 vCPUs (AMD EPYC).", "r²SCAN relaxation (6 atoms, 1,200 k-points, 5 steps): 10 s on 16 vCPUs (AMD EPYC).", "r²SCAN single point with band energies (6 atoms, 576 k-points, bands at 460 k-points): 9 s on 16 vCPUs (AMD EPYC).", "r²SCAN single point with density of states (6 atoms, 240 k-points, 1,920-point k-mesh for the density of states): 13 s on 4 vCPUs (AMD EPYC).", "r²SCAN+SOC single point with density of states (6 atoms, 240 k-points, 1,920-point k-mesh for the density of states): 15 s on 16 vCPUs (AMD EPYC).", "Together these used 15 vCPU-minutes."]}}